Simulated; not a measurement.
{"formula": "OsAl2", "space_group": "I4/mmm", "property": "relaxed structure and ground state", "method": {"name": "optB88-vdW", "program": "VASP 6.6.1", "in_general": "The crystal is relaxed with density functional theory in VASP, a plane-wave PAW code, using optB88-vdW, a nonlocal van der Waals functional, with spin. DFT starts from a learned potential's guess (PET-MAD or PET-OMat) where that lies near the starting structure, and from the starting structure too where the guess goes far. A few collinear magnetic orders are tried wherever a moment survives, and the relaxation keeps the starting symmetry unless such an order lowers it. All this is at 0 K, for perfectly ordered crystals, without zero-point energy, spin–orbit coupling or a Hubbard U. VASP gives the energies, forces and stresses, and our own optimiser moves the atoms and the cell, with the stress corrected for the finite cutoff."}, "structure": {"cell": {"a": 3.188, "c": 8.312}, "sites": [["Os", "2a", 0, 0, 0], ["Al", "4e", 0, 0, 0.3383]], "relaxed_in": "optB88-vdW", "starting_structure": "a calculated one from the Materials Project", "before_relaxation": {"space_group": "I4/mmm", "cell": {"a": 3.155, "c": 8.303}, "sites": [["Os", "2a", 0, 0, 0], ["Al", "4e", 0, 0, 0.3387]]}}, "values": {"volume_Å3_per_atom": 14.08, "density_g_per_cm3": 9.6, "formation_energy_eV_per_atom": -0.567, "band_gap_eV": 0.28, "least_direct_gap_eV": 1.16, "magnetic_order": "none"}, "notes_on_the_results": {"notes": ["Relaxed OsAl₂: space group I4/mmm, 3 atoms in the primitive cell, 14.08 Å³ per atom, 9.60 g/cm³", "Neighbours: Os has 10 Al (8 at 2.62 and 2 at 2.81 Å). Al has 5 Os (4 at 2.62 and 1 at 2.81 Å) and 5 Al at 2.69 Å. The shortest Os–Os distance is 3.19 Å.", "Formation energy: −0.567 eV per atom, from hcp Os (space group P6_3/mmc) and fcc Al (space group Fm-3m).", "Magnetism: no moments survive from a start with parallel spins.", "Band gap (optB88-vdW): 0.28 eV, indirect, from a point near k = (0.22, 0.22, 0) to a point near k = (0.32, 0.32, 1). The least direct gap is 1.16 eV, at a point near k = (0.5, 0.34, 0.5). Here k is in the reciprocal axes of the conventional cell."]}, "run_times": {"this_calculation": ["VASP, optB88-vdW single point, 2 runs (3 atoms): 16 s (512 k-points) and 17 s (128 k-points, spin-polarised, light settings) on 16 vCPUs.", "The learned potential PET-OMat, finite-difference Hessian to precondition DFT's relaxation, 2 runs (3 atoms): 9 to 11 s each on 4 vCPUs (AMD EPYC).", "VASP, optB88-vdW relaxation, 2 runs (3 atoms, 3 steps): 27 s (200 k-points) and 62 s (512 k-points) on 16 vCPUs (Intel Xeon).", "VASP, optB88-vdW single point with band energies (3 atoms, 512 k-points, bands at 402 k-points): 30 s on 16 vCPUs (AMD EPYC).", "Together these used 42 vCPU-minutes."]}}